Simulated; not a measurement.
{"formula": "Hf4CoAg", "space_group": "P4/mmm", "property": "magnetic ground state among collinear orders", "method": {"name": "r²SCAN", "program": "dft", "known_error": "On metals of V to Ni other than oxides and halides in our tests, it told rightly whether a magnet has a net moment or is an antiferromagnet in 82 of 96, made strong magnets' net moments 14% too large on average, and gave moments to 13 of 22 that have no magnetic order. Its competing phases and elements may have used any of our builds. Put on one zero, their energies agreed within 0.13 meV per atom in nine of ten, but about one magnetic run in fifty ended in another state."}, "notes": ["The moments are spins alone, and a site's is that within a sphere whose radius is about 0.4 of its atom's shortest bond.", "A label such as Hf1 counts that element's sites, in the structure's order.", "The values with spin–orbit coupling rest on a further run, with no atom moved and the spins started along c. All the others leave it out.", "r²SCAN puts the magnetic metals Cr, Fe and Co too low in energy beside many of their compounds, so one that has been made can seem unstable, most of all where that element is among its competing phases.", "Plain r²SCAN's moments in the antiferromagnetic metals that we tested were about right where the measured ones are large, but 1 to 2 μB too high where those are about 2 μB or less. Plain r²SCAN also gives moments, small or large, to many metals that have no magnetic order."], "caution": "Some of these results are doubtful; see the notes after them.", "structure": {"cell": {"a": 3.176, "c": 11.377}, "sites": [["Hf", "2g", 0, 0, 0.3241], ["Hf", "2h", 0.5, 0.5, 0.1413], ["Co", "1a", 0, 0, 0], ["Ag", "1d", 0.5, 0.5, 0.5]], "relaxed_in": "r²SCAN", "starting_structure": "a calculated one, made by putting other elements into a structure from the Materials Project or the Crystallography Open Database and relaxing it with the learned potential PET-OMat"}, "values": {"magnetic_order": "antiferromagnetic", "kind_of_order_is_decided_in_this_method": false, "net_moment_μB_per_formula_unit": 0.0, "site_moments_μB": {"Hf1": [0.03, -0.03], "Hf2": [0.06, -0.06], "Co": [1.42, -1.42]}, "with_spin_orbit": {"sizes_of_spin_moments_μB": {"Co": 1.4}}, "without_it_on_the_same_k_points": {"sizes_of_spin_moments_μB": {"Co": 1.41}}, "list_of_orders": [{"order": "the ground state's order (spins opposed in none of the Co–Co pairs at 3.18 Å and all at 11.34 Å)", "energy_meV_per_magnetic_atom": -3.7}, {"order": "parallel spins", "energy_meV_per_magnetic_atom": 0}, {"order": "spins opposed in none of the Co–Co pairs at 3.18 Å and half at 11.34 Å", "energy_meV_per_magnetic_atom": 0.3}, {"order": "spins opposed in 1/4 of the Co–Co pairs at 3.18 Å and none at 11.34 Å", "energy_meV_per_magnetic_atom": 27}, {"order": "spins opposed in all of the Co–Co pairs at 3.18 Å and none at 11.34 Å", "energy_meV_per_magnetic_atom": 86}]}, "ground_state": {"method": "r²SCAN", "program": "dft", "energy_above_hull_meV_per_atom": 22}, "notes_on_the_results": {"notes": ["By their coarse meshes of k-points, the list's energies can be several meV off.", "The magnetic order is undecided, since the lowest states are too close to rank with confidence. One of them has a net moment of 1.1 μB per formula unit, and the values are for another. Spins are parallel out to 10.04 Å, and opposed in all of the Co–Co pairs at 11.38 Å and in none at 11.45 Å. The spins form alternating (001) layers, 11.4 Å apart.", "This is the lowest state found from ten collinear starts. The list's distances and energies, per Co, are from rougher runs with fewer k-points, on the structure relaxed from parallel spins. With the two compared states relaxed and with the full k-points, this state lies 2.6 meV per Co below parallel spins. The list leaves out further states, from +40 up."]}}